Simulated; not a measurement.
{"formula": "Y4As3Te", "space_group": "Pmmm", "property": "plasma frequency and Fermi velocity", "method": {"name": "r²SCAN+rVV10", "program": "The DFT code and BoltzTraP2 26.3.1", "known_error": "In our tests on 28 metals, its plasma frequencies missed the measured ones by 13% in the median and were mostly too high, most of all in the magnets Fe and FeSn, at 1.7 and 2.6 times the measured."}, "notes": ["BoltzTraP2 interpolated the bands from 184 irreducible k-points. The sums over the Fermi surface are at 300 K, without spin–orbit coupling. The plasma frequency is Drude's, unscreened. All electrons are taken to have one mean free path λ, which isn't calculated. Correlations that make electrons heavier are left out."], "caution": "The crystal's structure or ground state is in some doubt; see the notes after the results.", "values": {"plasma_frequency_eV": 3.64, "rms_fermi_velocity_1e5_m_per_s": 7.55, "resistivity_times_mean_free_path_1e-16_ohm_m2": 28.6, "lowest_plasma_frequency_eV": 3.31, "highest_plasma_frequency_eV": 3.84, "resistivity_times_mean_free_path_along_best_axis_1e-16_ohm_m2": 26.0, "resistivity_times_mean_free_path_along_worst_axis_1e-16_ohm_m2": 31.8}, "structure": {"cell": {"a": 4.146, "b": 5.897, "c": 8.353}, "sites": [["Y", "1a", 0, 0, 0], ["Y", "1c", 0, 0, 0.5], ["Y", "2t", 0.5, 0.5, 0.2293], ["As", "1e", 0, 0.5, 0], ["As", "2s", 0.5, 0, 0.2508], ["Te", "1g", 0, 0.5, 0.5]], "relaxed_in": "r²SCAN+rVV10", "starting_structure": "a calculated one from the Alexandria database"}, "ground_state": {"method": "r²SCAN+rVV10", "program": "dft", "energy_above_hull_meV_per_atom": 31, "magnetic_order": "none"}, "notes_on_the_results": {"notes": ["The plasma frequency is 3.84 eV along a, 3.74 along b and 3.31 along c, with a root mean square of 3.64. On their own k-mesh, these sums have 0.23 states per eV and atom at the Fermi level.", "The resistivity times λ is 26.0 × 10⁻¹⁶ Ω m² along a, 28.5 along b and 31.8 along c, with a harmonic mean of 28.6.", "The remaining notes are on the crystal's structure and ground state.", "The crystal lies 31 meV per atom above another structure of this formula, one built by analogy with a form of Y₄P₃Te, in space group P6_3/mmc."]}, "run_times": {"this_property": ["r²SCAN+rVV10 single point with band energies, 3 runs (8 atoms, 210 k-points): from 9 s (bands at 80 k-points) to 12 s (bands at 320 k-points) on 16 vCPUs, summing to 31 s.", "BoltzTraP2, band interpolation and Boltzmann transport, 2 runs (8 atoms, 3 bands): 4 s (80 irreducible k-points) and 5 s (184 irreducible k-points) on 4 vCPUs (AMD EPYC).", "Together these used 8.9 vCPU-minutes."]}}